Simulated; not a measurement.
{"formula": "Sr2SnSb2", "space_group": "P4/mbm", "property": "Bader charges", "method": {"name": "r²SCAN+rVV10, with Bader's analysis of the density", "program": "our DFT code", "known_error": "In our tests on over 100 crystals, our DFT code's and VASP's mean charges of an element differed by 0.01 e in the median, and by about 0.3 e at most, in perchlorates, where our DFT code's match a calculation with all the electrons."}, "notes": ["A Bader charge is not an oxidation state: in a salt it's usually smaller, and in an alloy it also counts how the atoms share the space.", "Our own script averages the atoms' charges, and gives any maximum of the density on a bond between two like atoms of a non-metal or metalloid to those atoms.", "Electrons between the atoms, as in an electride, count as an atom's unless the density has a maximum there.", "The values leave out spin–orbit coupling."], "structure": {"cell": {"a": 8.274, "c": 4.717}, "sites": [["Sr", "4g", 0.1753, 0.6753, 0], ["Sn", "2b", 0, 0, 0.5], ["Sb", "4h", 0.3724, 0.8724, 0.5]], "relaxed_in": "r²SCAN+rVV10", "starting_structure": "a calculated one from the Alexandria database"}, "values": {"mean_charges_e": {"Sr": 1.37, "Sn": -0.44, "Sb": -1.15}, "mean_basin_volumes_Å3": {"Sr": 20.9, "Sn": 39.7, "Sb": 40.0}}, "ground_state": {"method": "r²SCAN+rVV10", "program": "our DFT code", "energy_above_hull_meV_per_atom": 110, "magnetic_order": "none"}, "run_times": {"this_property": ["Our DFT code, r²SCAN+rVV10 single point with Bader charges (10 atoms, 252 k-points): 35 s on 4 vCPUs (AMD EPYC)."]}}